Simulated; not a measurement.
{"formula": "YCu5Au7", "space_group": "Imm2", "property": "electric field gradients and quadrupole couplings", "method": {"name": "r²SCAN", "program": "dft", "known_error": "These runs use's own PAW data, which differ from the ground state's."}, "notes": ["The gradients are for atoms at rest. Vzz is the tensor's principal value of largest size. A coupling is the size of eQVzz/h, for the isotope's tabulated quadrupole moment Q (Stone, IAEA, INDC(NDS)-0833, 2021). A site's number counts its element's sites in the structure's order.", "Spin–orbit coupling is left out, which can move the gradients at and beside Au. In our tests it moved some heavy elements' by next to nothing, and Bi's in Bi₂Se₃ by over half.", "At Y, Cu1 and Cu2, a coarser mesh of k-points may change the gradient by up to a quarter, or by 0.04 × 10²¹ V/m² where it is small."], "caution": "Some of these results are doubtful; see the notes after them.", "values": {"sites": {"Y": {"Vzz_1e21_V_per_m2": -0.97, "asymmetry": 0.55}, "Cu1": {"Vzz_1e21_V_per_m2": -1.88, "asymmetry": 0.19, "isotope": "63Cu", "quadrupole_coupling_size_MHz": 10.0, "highest_NQR_line_MHz": 5.04}, "Cu2": {"Vzz_1e21_V_per_m2": 2.19, "asymmetry": 0.78, "isotope": "63Cu", "quadrupole_coupling_size_MHz": 11.6, "highest_NQR_line_MHz": 6.38}, "Au1": {"Vzz_1e21_V_per_m2": 15.6, "asymmetry": 0.02, "Vzz_axis": "along c (along its bonds to Au and Y)", "isotope": "197Au", "quadrupole_coupling_size_MHz": 206, "highest_NQR_line_MHz": 103}, "Au2": {"Vzz_1e21_V_per_m2": 17.1, "asymmetry": 0.16, "Vzz_axis": "along c (towards a neighbouring Au)", "isotope": "197Au", "quadrupole_coupling_size_MHz": 226, "highest_NQR_line_MHz": 113}, "Au3": {"Vzz_1e21_V_per_m2": -12.2, "asymmetry": 0.04, "Vzz_axis": "along b", "isotope": "197Au", "quadrupole_coupling_size_MHz": 162, "highest_NQR_line_MHz": 81.0}, "Au4": {"Vzz_1e21_V_per_m2": -17.9, "asymmetry": 0.33, "Vzz_axis": "at 30° to its shortest bond (to Cu)", "isotope": "197Au", "quadrupole_coupling_size_MHz": 237, "highest_NQR_line_MHz": 120}, "Au5": {"Vzz_1e21_V_per_m2": 12.8, "asymmetry": 0.84, "Vzz_axis": "along b (towards a neighbouring Au)", "isotope": "197Au", "quadrupole_coupling_size_MHz": 169, "highest_NQR_line_MHz": 93.9}}}, "structure": {"cell": {"a": 5.17, "b": 8.994, "c": 9.017}, "sites": [["Y", "2a", 0, 0, 0], ["Cu", "2b", 0, 0.5, 0.2603], ["Cu", "8e", 0.2485, 0.2545, 0.2423], ["Au", "2a", 0, 0, 0.3398], ["Au", "2a", 0, 0, 0.6674], ["Au", "2b", 0, 0.5, 0.7198], ["Au", "4d", 0, 0.2999, 0.4869], ["Au", "4d", 0, 0.3394, 0.9972]], "relaxed_in": "r²SCAN", "starting_structure": "a calculated one from the Alexandria database"}, "ground_state": {"method": "r²SCAN", "program": "dft", "energy_above_hull_meV_per_atom": 6, "magnetic_order": "none"}, "notes_on_the_results": {"notes": ["By Löwdin's projections in the DFT code, Au1's d orbitals hold 9.76 electrons, and dxy + dx²−y² − (dxz + dyz)/2 − dz² is +0.02, with z along the axis of Vzz; Au2's d orbitals hold 9.75 electrons, and dxy + dx²−y² − (dxz + dyz)/2 − dz² is +0.02, with z along the axis of Vzz; Au4's d orbitals hold 9.72 electrons, and dxy + dx²−y² − (dxz + dyz)/2 − dz² is +0.01, with z along the axis of Vzz. These counts move charge from anions to cations, so they compare only between sites with like neighbours, and to about 0.03 electron. A positive imbalance makes Vzz more positive, but uneven p orbitals, which aren't counted, often outweigh it.", "The gradient at Au1, Au2, Au3, Au4 and Au5 is less sure than the known error says. Those of linear gold(I) were 11 to 38% too small, and those of square-planar gold(III) up to 1.9 mm/s off, most of all where the measured one is near zero.", "Where the asymmetry is near 1, Vzz's sign and axis say little."]}, "run_times": {"this_property": ["r²SCAN single point with electric field gradients (13 atoms, 864 k-points): 2.2 min on 4 vCPUs (Intel Xeon).", "r²SCAN single point with electric field gradients on a coarser k-mesh as a check (13 atoms, 500 k-points): 1.7 min on 4 vCPUs (Intel Xeon).", "r²SCAN single point (13 atoms, 500 k-points): 47 s on 16 vCPUs (Intel Xeon).", "Together these used 28 vCPU-minutes."]}}